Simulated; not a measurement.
{"material": "amorphous SiO₂/largely crystalline HfO₂ with an oxide layer of 50% Ce and 50% In", "family": "dipole layers between amorphous silica and largely crystalline hafnia", "design": {"dopant": "Ce", "codopant": "In", "share": 50}, "added_cations_1e14_per_cm2": {"Ce": 3.63, "In": 3.63}, "method": "Learned potentials made this structure. NEP89 quenched the two films, and PET-MAD relaxed them, and then, with every mass set to 25 u, melted the middle of the stack at 5000 K, held it at 3200 K for 4.5 ps, cooled it to 1400 K in 9 ps and then to 100 K, and relaxed it. r²SCAN at 500 eV (PAW, Γ point, dipole correction) then relaxed it for up to 12 steps, towards 0.12 eV/Å. Atoms tagged 0 stayed where the potentials put them, and those tagged 2 moved as one body. The undoped stacks' and crystalline oxides' values were calculated beforehand in the DFT code, with the same PAW files. A threshold shift is the vacuum step of a blank, which is the same stack with a layer of HfO₂, less this stack's.", "check_against_measurements": "This method missed its check: for six elements, differences between mean shifts were 0.32 V off, where 0.25 was allowed and predicting no change gives 0.44. That supports a large change's direction, and not its size. The other quantities are unchecked. No measured shift was compared for Ce. No measured shift was compared for In.", "limits": "There is no silicon channel, gate metal or fixed charge, and the layer was put at the interface by hand. The potentials have no explicit long-range electrostatics. PET-MAD's energies favour large dipoles more than r²SCAN's do, so it probably exaggerates differences between layers. The slab's free faces can set its gap. The melt's height is fixed by an assumed volume for each oxide, which the added thickness mostly repeats.", "note": "This is one small glass. Its step scatters from glass to glass by 0.6 to 1.2 V, depending on the layer, so only the mean of many is a prediction. A state's shares are as the DFT code divides it among the atoms, and another division would give other shares.", "zero_of_the_shifts": "The blank only adds HfO₂ to HfO₂, which should shift nothing, yet its vacuum step lies 0.26 ± 0.05 V from that of the stack with no layer, for an unknown cause. So the zero of these shifts is unsure by about that much, and those from the blank were mostly more negative than the measured ones.", "threshold_shift_of_all_cells_V": {"mean": -0.339, "standard_error": 0.061, "cells": 121, "mean_from_the_stack_with_no_layer": -0.083}, "r2SCAN": {"vacuum_step_hafnia_less_silica_eV": -0.751, "slab_gap_eV": 0.827, "highest_filled_state_shares": {"Si": 0.0, "O": 0.95, "Hf": 0.05, "In": 0.0, "Ce": 0.0}, "lowest_empty_state_shares": {"Si": 0.0, "O": 0.04, "Hf": 0.0, "In": 0.0, "Ce": 0.96}, "threshold_shift_V": -0.622, "largest_force_left_eV_per_angstrom": 0.091, "dopants": {"Ce": {"effective_coordination_number": 5.56, "oxygen_bond_angstrom": 2.286, "share_of_its_oxygens_on_Si": 0.56, "share_of_its_oxygens_on_Hf": 0.6}, "In": {"effective_coordination_number": 4.93, "oxygen_bond_angstrom": 2.135, "share_of_its_oxygens_on_Si": 0.61, "share_of_its_oxygens_on_Hf": 0.56}}, "Si_O_Si_bridges": 37, "oxygens_on_one_Si": 22, "O_O_bonds": 0}, "structure_from_the_learned_potentials": {"cell_angstrom": [10.5, 10.5, 29.0], "elements": "Si Si Si O Si O Si O O O O Si Si Si Si O O Si O Si Si O O Si O Si O O Si O O Si O Si O Si Si O Si Si Si O O O O O O O O Si O O O O Si O O O O O O O O O O O O O O O O O O Hf Hf O O O O O O O O O Hf O O O O O O O O Hf O O O Hf O Hf O O Hf O Hf Hf Hf O O O Hf O O Hf Hf O O Hf O O Hf Hf O O O Hf Hf O O Hf Hf O Hf O O O O Hf Hf O O Hf O O O In O In O O O O O Ce O Ce O Ce O In In O O O O Ce", "tags": "1011110001110111010111011010011010000100011100000101010010010000010101112111121121112221222121112212112211222222221122221121211112112121121212211111111111111111111111", "positions_angstrom": [[0.521, 9.168, 11.428], [4.583, 10.281, 6.052], [4.494, 6.229, 10.368], [7.582, 9.074, 10.592], [7.855, 7.638, 11.337], [6.844, 6.45, 11.799], [7.96, 3.932, 8.438], [3.571, 0.845, 5.294], [2.392, 4.998, 7.556], [9.472, 5.774, 14.107], [5.714, 6.94, 9.547], [4.572, 0.59, 16.395], [2.43, 1.911, 5.811], [2.965, 0.769, 11.558], [5.616, 3.273, 10.068], [3.109, 0.877, 9.928], [4.439, 0.126, 7.655], [3.589, 6.956, 13.213], [9.932, 1.533, 7.31], [5.334, 4.484, 15.819], [8.35, 10.456, 11.028], [4.236, 6.973, 11.757], [4.771, 2.489, 8.833], [9.424, 4.107, 13.999], [7.294, 3.643, 9.981], [3.667, 1.329, 8.457], [3.108, 6.496, 9.616], [2.744, 3.464, 5.383], [8.448, 7.494, 6.609], [0.493, 7.759, 12.198], [9.704, 10.05, 11.892], [3.612, 7.319, 6.339], [4.798, 4.659, 10.348], [7.721, 10.218, 5.871], [0.664, 5.128, 5.69], [2.115, 6.365, 8.388], [6.062, 6.389, 8.078], [5.639, 4.05, 14.269], [2.249, 4.91, 5.931], [8.604, 1.15, 8.164], [9.87, 1.815, 5.707], [5.444, 2.397, 11.393], [0.288, 8.828, 9.85], [2.546, 5.701, 13.412], [9.361, 3.34, 5.369], [0.924, 1.578, 5.242], [7.606, 2.42, 7.979], [9.434, 7.773, 7.887], [8.337, 8.736, 5.568], [10.071, 7.467, 9.316], [4.711, 6.505, 7.217], [4.071, 0.068, 12.504], [7.852, 10.403, 7.483], [7.572, 0.655, 12.235], [9.651, 4.77, 6.113], [9.295, 4.494, 7.685], [0.65, 6.308, 9.044], [6.132, 10.405, 5.525], [3.072, 6.178, 5.283], [1.739, 10.498, 15.916], [4.128, 8.732, 5.753], [7.008, 7.414, 7.303], [8.808, 6.131, 5.778], [6.715, 4.896, 8.067], [2.352, 7.602, 7.349], [2.585, 8.146, 13.662], [8.712, 0.802, 5.127], [8.212, 8.08, 12.907], [2.51, 1.845, 7.438], [8.807, 0.82, 9.734], [7.249, 1.325, 14.632], [2.864, 7.894, 16.319], [8.8, 1.634, 23.799], [0.993, 8.798, 16.798], [2.625, 6.054, 17.238], [0.5, 10.349, 18.232], [1.781, 4.581, 18.256], [8.77, 3.384, 21.845], [2.381, 2.207, 19.31], [9.911, 1.756, 20.298], [1.115, 8.62, 23.873], [0.125, 8.448, 14.988], [3.732, 4.769, 15.927], [8.685, 10.454, 16.309], [4.924, 5.122, 22.329], [8.804, 8.626, 23.809], [8.767, 10.373, 21.853], [9.662, 8.063, 17.427], [6.044, 3.375, 22.033], [3.554, 1.626, 23.811], [8.773, 6.884, 21.844], [5.256, 1.578, 20.091], [0.8, 6.878, 22.044], [9.031, 3.587, 19.539], [0.418, 3.659, 13.618], [7.192, 4.784, 19.752], [3.556, 8.617, 23.799], [7.514, 6.875, 23.426], [3.698, 0.385, 17.801], [10.18, 5.13, 22.33], [10.401, 2.601, 18.019], [9.099, 3.518, 15.532], [7.508, 3.38, 23.425], [3.521, 6.855, 21.851], [1.655, 1.408, 17.577], [9.48, 10.432, 19.679], [10.18, 8.625, 22.342], [3.514, 10.379, 21.854], [3.515, 3.366, 21.846], [3.554, 5.113, 23.805], [10.181, 1.627, 22.338], [1.113, 1.628, 23.868], [1.111, 5.128, 23.863], [7.512, 10.377, 23.433], [0.128, 4.144, 16.772], [7.165, 8.296, 15.431], [0.792, 3.377, 22.047], [2.265, 10.373, 23.443], [6.365, 8.623, 23.857], [0.793, 10.375, 22.059], [2.325, 3.919, 20.07], [9.938, 6.845, 19.126], [6.359, 5.126, 23.855], [8.116, 3.922, 13.093], [8.801, 5.134, 23.796], [7.845, 8.868, 17.282], [0.763, 6.888, 13.97], [1.567, 2.798, 16.062], [4.268, 4.707, 19.9], [2.264, 6.869, 23.436], [4.992, 7.744, 16.159], [7.639, 10.164, 18.987], [4.923, 1.627, 22.335], [4.664, 9.696, 15.521], [6.361, 1.632, 23.858], [4.501, 6.518, 17.806], [5.145, 8.714, 20.197], [4.932, 8.621, 22.333], [5.49, 10.372, 19.099], [6.039, 10.376, 22.049], [6.21, 5.89, 15.977], [2.264, 3.373, 23.434], [6.046, 6.872, 22.034], [1.295, 7.253, 18.32], [8.964, 6.922, 10.377], [5.799, 3.335, 19.117], [9.396, 5.097, 18.05], [3.034, 10.133, 14.224], [7.741, 2.451, 18.544], [3.946, 1.619, 15.317], [5.858, 8.641, 17.756], [1.124, 5.713, 15.815], [1.71, 10.192, 11.735], [8.394, 9.948, 14.192], [4.892, 7.072, 14.176], [7.115, 6.201, 13.874], [7.884, 7.347, 18.892], [2.54, 3.39, 14.144], [10.074, 8.617, 20.223], [6.603, 2.45, 13.02], [7.62, 2.03, 16.531], [5.86, 3.452, 16.953], [6.005, 0.739, 17.163], [2.556, 2.137, 12.405], [0.023, 5.033, 20.256], [5.98, 6.731, 19.445]]}, "structure_after_r2SCAN": {"cell_angstrom": [10.5, 10.5, 29.0], "elements": "Si Si Si O Si O Si O O O O Si Si Si Si O O Si O Si Si O O Si O Si O O Si O O Si O Si O Si Si O Si Si Si O O O O O O O O Si O O O O Si O O O O O O O O O O O O O O O O O O Hf Hf O O O O O O O O O Hf O O O O O O O O Hf O O O Hf O Hf O O Hf O Hf Hf Hf O O O Hf O O Hf Hf O O Hf O O Hf Hf O O O Hf Hf O O Hf Hf O Hf O O O O Hf Hf O O Hf O O O In O In O O O O O Ce O Ce O Ce O In In O O O O Ce", "tags": "1011110001110111010111011010011010000100011100000101010010010000010101112111121121112221222121112212112211222222221122221121211112112121121212211111111111111111111111", "positions_angstrom": [[0.608, 9.055, 11.426], [4.583, 10.281, 6.052], [4.501, 6.215, 10.346], [7.659, 8.974, 10.532], [7.909, 7.539, 11.286], [6.938, 6.327, 11.763], [7.96, 3.932, 8.438], [3.571, 0.845, 5.294], [2.392, 4.998, 7.556], [9.701, 5.679, 14.101], [5.726, 6.93, 9.545], [4.949, 0.463, 16.345], [2.43, 1.911, 5.811], [3.07, 0.616, 11.539], [5.626, 3.261, 10.076], [3.139, 0.84, 9.922], [4.439, 0.126, 7.655], [3.836, 6.884, 13.22], [9.932, 1.533, 7.31], [5.687, 4.356, 15.806], [8.424, 10.351, 10.978], [4.36, 6.986, 11.727], [4.771, 2.489, 8.833], [9.714, 4.014, 13.966], [7.303, 3.649, 9.983], [3.667, 1.329, 8.457], [3.098, 6.503, 9.632], [2.744, 3.464, 5.383], [8.448, 7.494, 6.609], [0.614, 7.669, 12.229], [9.78, 9.95, 11.853], [3.612, 7.319, 6.339], [4.782, 4.639, 10.343], [7.721, 10.218, 5.871], [0.664, 5.128, 5.69], [2.115, 6.365, 8.388], [6.062, 6.389, 8.078], [6.011, 3.962, 14.244], [2.249, 4.91, 5.931], [8.604, 1.15, 8.164], [9.87, 1.815, 5.707], [5.511, 2.416, 11.434], [0.354, 8.73, 9.85], [2.84, 5.596, 13.403], [9.361, 3.34, 5.369], [0.924, 1.578, 5.242], [7.606, 2.42, 7.979], [9.434, 7.773, 7.887], [8.337, 8.736, 5.568], [10.093, 7.409, 9.286], [4.711, 6.505, 7.217], [4.236, -0.118, 12.38], [7.852, 10.403, 7.483], [7.623, 0.529, 12.182], [9.651, 4.77, 6.113], [9.295, 4.494, 7.685], [0.648, 6.244, 9.005], [6.132, 10.405, 5.525], [3.072, 6.178, 5.283], [2.091, 10.371, 15.882], [4.128, 8.732, 5.753], [7.008, 7.414, 7.303], [8.808, 6.131, 5.778], [6.715, 4.896, 8.067], [2.352, 7.602, 7.349], [2.818, 8.052, 13.676], [8.712, 0.802, 5.127], [8.309, 7.966, 12.839], [2.51, 1.845, 7.438], [8.841, 0.78, 9.722], [7.512, 1.26, 14.575], [3.236, 7.773, 16.307], [9.327, 1.43, 23.738], [1.37, 8.663, 16.789], [2.976, 5.9, 17.206], [0.915, 10.217, 18.202], [2.242, 4.384, 18.218], [9.297, 3.181, 21.784], [2.818, 2.032, 19.284], [10.376, 1.54, 20.234], [1.642, 8.416, 23.812], [0.456, 8.261, 15.039], [4.083, 4.61, 15.872], [8.986, 10.314, 16.196], [5.452, 4.918, 22.268], [9.331, 8.422, 23.748], [9.294, 10.169, 21.792], [10.042, 7.992, 17.475], [6.571, 3.172, 21.972], [4.081, 1.423, 23.75], [9.3, 6.68, 21.783], [5.724, 1.393, 20.045], [1.327, 6.674, 21.983], [9.506, 3.383, 19.52], [0.731, 3.641, 13.617], [7.655, 4.618, 19.748], [4.083, 8.413, 23.738], [8.041, 6.671, 23.364], [4.075, 0.224, 17.743], [10.707, 4.926, 22.27], [10.83, 2.465, 17.978], [9.415, 3.397, 15.493], [8.036, 3.176, 23.364], [4.048, 6.652, 21.79], [2.049, 1.266, 17.55], [9.881, 10.228, 19.651], [10.707, 8.421, 22.281], [4.042, 10.175, 21.794], [4.043, 3.162, 21.784], [4.081, 4.909, 23.744], [10.708, 1.424, 22.276], [1.64, 1.424, 23.807], [1.638, 4.924, 23.802], [8.039, 10.173, 23.372], [0.479, 4.0, 16.714], [7.501, 8.177, 15.386], [1.319, 3.174, 21.986], [2.792, 10.17, 23.382], [6.892, 8.419, 23.796], [1.32, 10.171, 21.998], [2.797, 3.738, 20.037], [10.311, 6.674, 19.125], [6.886, 4.922, 23.794], [8.44, 3.787, 13.02], [9.328, 4.93, 23.735], [8.215, 8.714, 17.248], [1.032, 6.752, 13.959], [1.924, 2.651, 15.989], [4.768, 4.547, 19.864], [2.791, 6.666, 23.375], [5.32, 7.626, 16.13], [8.031, 9.99, 18.932], [5.45, 1.423, 22.274], [5.032, 9.581, 15.441], [6.888, 1.429, 23.797], [4.843, 6.364, 17.763], [5.617, 8.505, 20.144], [5.459, 8.417, 22.272], [5.875, 10.187, 19.056], [6.566, 10.173, 21.988], [6.541, 5.777, 15.946], [2.791, 3.17, 23.373], [6.573, 6.668, 21.974], [1.648, 7.062, 18.274], [9.015, 6.82, 10.341], [6.271, 3.162, 19.107], [9.804, 4.939, 18.018], [3.343, 10.039, 14.198], [8.187, 2.297, 18.494], [4.323, 1.508, 15.276], [6.222, 8.494, 17.702], [1.471, 5.561, 15.782], [1.804, 10.067, 11.709], [8.49, 9.843, 14.143], [5.171, 6.954, 14.137], [7.367, 6.044, 13.812], [8.254, 7.169, 18.82], [2.862, 3.289, 14.138], [10.534, 8.434, 20.177], [6.856, 2.389, 12.935], [7.978, 1.903, 16.488], [6.243, 3.333, 16.926], [6.381, 0.603, 17.118], [2.712, 1.925, 12.486], [0.491, 4.83, 20.195], [6.361, 6.519, 19.39]]}, "run_times": ["melt and quench of 2 cells with the learned potential PET-MAD, 64 runs (166 atoms): 2,064 to 6,425 s each on 4 vCPUs (AMD EPYC, Intel Xeon).", "r²SCAN relaxation, 127 runs (166 atoms): 439 to 4,465 s each on 16 vCPUs (AMD EPYC, Intel Xeon).", "HSE06 single point, 4 runs (166 atoms): 802 to 1,595 s each on 16 vCPUs (AMD EPYC, Intel Xeon).", "r²SCAN relaxation, with no result as it passed its time limit: 21,604 s on 16 vCPUs (AMD EPYC)."]}